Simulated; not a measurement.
{"formula": "Mg2Pd3Au4", "space_group": "C2/m", "property": "Bader charges", "method": {"name": "r²SCAN, with Bader's analysis of the density", "program": "our DFT code", "known_error": "In our tests on over 100 crystals, our DFT code's and VASP's mean charges of an element differed by 0.01 e in the median, and by about 0.3 e at most, in perchlorates, where our DFT code's match a calculation with all the electrons."}, "notes": ["Sites are numbered by element in the order of the structure's list, and are given only where an element's atoms differ by 0.05 e or more.", "A Bader charge is not an oxidation state: in a salt it's usually smaller, and in an alloy it also counts how the atoms share the space.", "Our own script averages the atoms' charges, and gives any maximum of the density on a bond between two like atoms of a non-metal or metalloid to those atoms.", "Electrons between the atoms, as in an electride, count as an atom's unless the density has a maximum there.", "The values leave out spin–orbit coupling."], "values": {"mean_charges_e": {"Mg": 1.64, "Pd": -0.35, "Au": -0.56}, "charges_of_unlike_sites_e": {"Au1": -0.52, "Au2": -0.59}, "mean_basin_volumes_Å3": {"Mg": 5.5, "Pd": 17.9, "Au": 20.6}}, "structure": {"cell": {"a": 9, "b": 4.056, "c": 8.503, "beta": 108.48}, "sites": [["Mg", "4i", 0.3304, 0, 0.7712], ["Pd", "2a", 0, 0, 0], ["Pd", "4i", 0.3336, 0, 0.4444], ["Au", "4i", 0.0036, 0, 0.3345], ["Au", "4i", 0.3347, 0, 0.1091]], "relaxed_in": "r²SCAN", "starting_structure": "a calculated one from the Alexandria database"}, "ground_state": {"method": "r²SCAN", "program": "our DFT code", "energy_above_hull_meV_per_atom": 45, "magnetic_order": "none"}, "run_times": {"this_property": ["Our DFT code, r²SCAN single point with Bader charges (9 atoms, 675 k-points): 18 s on 16 vCPUs (AMD EPYC)."]}}